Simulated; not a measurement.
{"material": "amorphous La₀.₇Nb₀.₃O₁.₈ on monolayer MoS₂", "family": "amorphous insulators on monolayer channels", "design": {"channel": "MoS2", "host": "La", "guest": "Nb", "share": 0.3, "nitrogen": 0}, "what": "one cell of amorphous La₀.₇Nb₀.₃O₁.₈", "formula": "La24Nb10O61", "method": "Quenched from the melt with the learned potential PET-MAD, which also gave the vibrations, and relaxed with its cell in r²SCAN (our DFT code). The gap with vibrations is from one snapshot, so its difference from the gap at rest is noisy. A gap is at Γ. It passes over one filled level for every 20 anions, and up to as many empty ones that are spread over fewer than ten atoms. The optical permittivity is from r²SCAN in VASP.", "check_against_measurements": {"summary": "This method failed its check, against 20 barriers for holes by photoemission on MoS₂ and WS₂ of one or more layers. A change of insulator was 1.31 eV off (root mean square), where 0.5 was allowed and predicting no change gives 1.28. The values were 1.0 eV off, and the worst, one each of TiO₂ and ZnO, 2.5 eV. Three changes of channel on silica were 0.95 eV off, against 0.57. Six conduction edges by internal photoemission were from 0.4 eV too low to 1.4 eV too high. These figures are from before hydrogen was tethered to the anions in the melt. The channel's gap, which the barrier for electrons subtracts, is unchecked, as are the density, the permittivity and the bonds.", "properties": {}}, "caveats": ["By our own rule, a cell is partly crystallised if its cations' strongest Bragg peak is over half a perfect crystal's. Glassy ones have 0.15 to 0.4 of it, and some lie between.", "The hybrid's gaps of these glasses can miss those of real films by about 2 eV either way. Silica's is 9.9 eV against a measured 8.9 (Afanas'ev and Stesmans, 2000)."], "quench_ps": 13.8, "partly_crystallised": false, "density_g_cm3": 5.604, "optical_permittivity_zz": 4.197, "gap_ev": {"r2scan": 3.884, "hse06": 4.928, "dielectric_dependent_pbe0": 5.589, "dielectric_dependent_pbe0_with_vibrations": 5.256}, "cations": {"La": {"anions_around": 7.083, "median_bond_angstrom": 2.493}, "Nb": {"anions_around": 5.1, "median_bond_angstrom": 1.928}}, "largest_force_left_ev_angstrom": 0.046, "structure_from_learned_potential": {"lattice_angstrom": [[11.567, 0.0, 0.0], [0.0, 11.567, 0.0], [0.0, 0.0, 11.567]], "sites_fractional": [["La", 0.5971, 0.4634, 0.8169], ["O", 0.4669, 0.0408, 0.3283], ["La", 0.0788, 0.1668, 0.4717], ["La", 0.0857, 0.7109, 0.7654], ["O", 0.4969, 0.82, 0.8865], ["La", 0.2704, 0.9138, 0.5902], ["La", 0.1386, 0.6136, 0.439], ["O", 0.8435, 0.2891, 0.4925], ["O", 0.7299, 0.9767, 0.5712], ["O", 0.4501, 0.324, 0.771], ["O", 0.299, 0.1238, 0.5239], ["O", 0.7491, 0.9247, 0.8929], ["O", 0.0562, 0.4204, 0.4459], ["La", 0.0933, 0.7546, 0.109], ["O", 0.4184, 0.2122, 0.2024], ["La", 0.469, 0.1585, 0.6509], ["O", 0.0318, 0.9467, 0.1309], ["La", 0.8726, 0.0208, 0.2319], ["O", 0.5641, 0.0838, 0.8049], ["O", 0.8918, 0.6328, 0.5961], ["O", 0.6712, 0.0104, 0.2666], ["Nb", 0.5712, 0.1286, 0.211], ["O", 0.2987, 0.778, 0.7678], ["Nb", 0.1851, 0.434, 0.0429], ["La", 0.4606, 0.6385, 0.1481], ["O", 0.3052, 0.5076, 0.4732], ["O", 0.6829, 0.4805, 0.6104], ["Nb", 0.734, 0.6341, 0.6228], ["O", 0.3113, 0.6829, 0.9936], ["O", 0.2409, 0.0166, 0.3246], ["O", 0.2285, 0.3417, 0.8848], ["Nb", 0.3511, 0.1526, 0.3749], ["O", 0.8707, 0.7648, 0.1273], ["O", 0.6353, 0.1997, 0.533], ["La", 0.6891, 0.4412, 0.1284], ["O", 0.5651, 0.1041, 0.0553], ["O", 0.9191, 0.6824, 0.9111], ["O", 0.8988, 0.4523, 0.0926], ["O", 0.9101, 0.4243, 0.8203], ["La", 0.4244, 0.2585, 0.9763], ["O", 0.1064, 0.3056, 0.0876], ["O", 0.4238, 0.5656, 0.7544], ["La", 0.7166, 0.7421, 0.9794], ["O", 0.7468, 0.5359, 0.9528], ["O", 0.9871, 0.6456, 0.2869], ["La", 0.2905, 0.4356, 0.6604], ["O", 0.6768, 0.6522, 0.1637], ["O", 0.1256, 0.845, 0.9266], ["Nb", 0.4047, 0.6866, 0.8632], ["O", 0.8968, 0.0654, 0.4568], ["O", 0.6662, 0.257, 0.2459], ["O", 0.5283, 0.6035, 0.9619], ["La", 0.3425, 0.415, 0.2992], ["O", 0.123, 0.5333, 0.6618], ["O", 0.7916, 0.5074, 0.3106], ["O", 0.5282, 0.4799, 0.2628], ["O", 0.9556, 0.8601, 0.7344], ["La", 0.309, 0.9376, 0.9244], ["O", 0.8257, 0.1642, 0.7109], ["La", 0.9628, 0.4108, 0.6237], ["O", 0.1331, 0.2713, 0.6741], ["O", 0.0436, 0.1333, 0.8732], ["O", 0.266, 0.1308, 0.9718], ["O", 0.4832, 0.9608, 0.5999], ["La", 0.5837, 0.8914, 0.42], ["Nb", 0.8272, 0.6761, 0.2614], ["O", 0.0019, 0.1759, 0.2731], ["La", 0.9403, 0.8753, 0.5439], ["Nb", 0.7847, 0.1383, 0.5604], ["O", 0.2402, 0.7345, 0.2618], ["La", 0.9875, 0.3825, 0.265], ["O", 0.37, 0.841, 0.4315], ["La", 0.6237, 0.9015, 0.7321], ["La", 0.654, 0.3737, 0.4239], ["O", 0.3485, 0.4298, 0.0732], ["O", 0.2725, 0.0759, 0.7564], ["La", 0.9514, 0.954, 0.916], ["O", 0.4442, 0.2799, 0.4299], ["O", 0.6913, 0.6778, 0.77], ["O", 0.6471, 0.7379, 0.5433], ["O", 0.121, 0.7646, 0.5642], ["O", 0.8451, 0.0906, 0.0517], ["O", 0.4748, 0.822, 0.2269], ["Nb", 0.3259, 0.8719, 0.2753], ["O", 0.0919, 0.5468, 0.9655], ["O", 0.2749, 0.9232, 0.1193], ["O", 0.2244, 0.2449, 0.3247], ["La", 0.7232, 0.1462, 0.9135], ["Nb", 0.1751, 0.194, 0.8179], ["La", 0.1566, 0.1075, 0.1497], ["O", 0.6186, 0.3283, 0.9665], ["O", 0.1657, 0.4951, 0.1973], ["O", 0.7968, 0.7939, 0.3637], ["O", 0.0947, 0.9991, 0.5552], ["Nb", 0.912, 0.5222, 0.9442]]}, "structure_after_r2scan": {"lattice_angstrom": [[11.7, -0.114, -0.06], [-0.114, 11.49, -0.017], [-0.06, -0.017, 11.548]], "sites_fractional": [["La", 0.5932, 0.4656, 0.8072], ["O", 0.4723, 0.0521, 0.3507], ["La", 0.063, 0.1798, 0.4815], ["La", 0.0932, 0.7215, 0.7687], ["O", 0.5044, 0.8174, 0.8988], ["La", 0.2695, 0.9251, 0.589], ["La", 0.1375, 0.6159, 0.4437], ["O", 0.8917, 0.2327, 0.6028], ["O", 0.7382, 0.9431, 0.5713], ["O", 0.4493, 0.3258, 0.7608], ["O", 0.3151, 0.1354, 0.5425], ["O", 0.7523, 0.9214, 0.8991], ["O", 0.0323, 0.4128, 0.45], ["La", 0.1068, 0.7559, 0.1099], ["O", 0.4109, 0.2153, 0.2176], ["La", 0.4952, 0.1634, 0.6523], ["O", 0.0302, 0.9504, 0.1393], ["La", 0.8702, 0.0266, 0.2368], ["O", 0.4948, 0.0801, 0.8415], ["O", 0.8871, 0.6499, 0.5796], ["O", 0.6683, 0.0168, 0.2733], ["Nb", 0.5652, 0.1335, 0.2271], ["O", 0.308, 0.7897, 0.7742], ["Nb", 0.1966, 0.4409, 0.0353], ["La", 0.4768, 0.6454, 0.1421], ["O", 0.2953, 0.5059, 0.4676], ["O", 0.7051, 0.4741, 0.6116], ["Nb", 0.7307, 0.6365, 0.6002], ["O", 0.3154, 0.6693, 0.9928], ["O", 0.2521, 0.0204, 0.3343], ["O", 0.2315, 0.3492, 0.8856], ["Nb", 0.3514, 0.162, 0.3892], ["O", 0.89, 0.7309, 0.0997], ["O", 0.662, 0.2004, 0.4966], ["La", 0.6908, 0.4392, 0.1145], ["O", 0.5483, 0.1011, 0.0727], ["O", 0.9162, 0.6596, 0.8651], ["O", 0.8928, 0.4554, 0.0928], ["O", 0.94, 0.3994, 0.8335], ["La", 0.4203, 0.2556, 0.9681], ["O", 0.1182, 0.3125, 0.0876], ["O", 0.4191, 0.5684, 0.7509], ["La", 0.7285, 0.7273, 0.9585], ["O", 0.7534, 0.52, 0.9314], ["O", 0.9903, 0.6339, 0.2863], ["La", 0.288, 0.4306, 0.6554], ["O", 0.6829, 0.6531, 0.1491], ["O", 0.1261, 0.8467, 0.933], ["Nb", 0.4064, 0.6877, 0.8631], ["O", 0.8832, 0.0625, 0.4517], ["O", 0.66, 0.2681, 0.2441], ["O", 0.5372, 0.6, 0.9528], ["La", 0.3407, 0.4173, 0.2925], ["O", 0.1248, 0.5397, 0.6594], ["O", 0.7856, 0.5088, 0.3054], ["O", 0.5295, 0.4873, 0.2616], ["O", 0.9686, 0.874, 0.7356], ["La", 0.3275, 0.9524, 0.9231], ["O", 0.7026, 0.1174, 0.7197], ["La", 0.9573, 0.4302, 0.6323], ["O", 0.1399, 0.2767, 0.6767], ["O", 0.0256, 0.1443, 0.8619], ["O", 0.2512, 0.1355, 0.9746], ["O", 0.4948, 0.9654, 0.6022], ["La", 0.5846, 0.8862, 0.4223], ["Nb", 0.8372, 0.6704, 0.2467], ["O", 0.0006, 0.1843, 0.2747], ["La", 0.9455, 0.8737, 0.5418], ["Nb", 0.7772, 0.1201, 0.568], ["O", 0.2342, 0.7429, 0.276], ["La", 0.0006, 0.3925, 0.2523], ["O", 0.3759, 0.8437, 0.438], ["La", 0.6202, 0.9109, 0.7427], ["La", 0.6366, 0.4004, 0.4098], ["O", 0.3563, 0.4324, 0.0725], ["O", 0.2436, 0.0655, 0.7614], ["La", 0.957, 0.9615, 0.9215], ["O", 0.4494, 0.2956, 0.4401], ["O", 0.6749, 0.6941, 0.7398], ["O", 0.6413, 0.687, 0.4821], ["O", 0.1271, 0.7701, 0.5659], ["O", 0.8412, 0.0944, 0.0535], ["O", 0.476, 0.8244, 0.2344], ["Nb", 0.329, 0.8748, 0.2822], ["O", 0.0914, 0.5559, 0.9729], ["O", 0.2812, 0.9249, 0.1248], ["O", 0.2225, 0.2503, 0.3406], ["La", 0.6991, 0.1307, 0.9343], ["Nb", 0.1653, 0.1941, 0.8195], ["La", 0.1613, 0.1089, 0.1618], ["O", 0.6122, 0.3238, 0.9588], ["O", 0.1773, 0.5036, 0.1939], ["O", 0.8177, 0.8022, 0.3339], ["O", 0.0962, 0.0022, 0.5375], ["Nb", 0.9215, 0.5135, 0.9381]]}, "run_times": ["r²SCAN and HSE06 on the channel in our DFT code, 2 runs (3 to 12 atoms): 8 to 30 s each on 16 vCPUs (AMD EPYC, Intel Xeon).", "melt, quench and vibrations of the glass with PET-MAD, 6 runs (95 atoms): 1,487 to 1,831 s each on 4 vCPUs (AMD EPYC, Intel Xeon).", "r²SCAN relaxation of the glass in our DFT code, 6 runs (95 atoms): 283 to 873 s each on 16 vCPUs (AMD EPYC, Intel Xeon).", "levels of the glass in our DFT code, once with HSE06 and twice with dielectric-dependent PBE0, 6 runs (95 atoms): 254 to 528 s each on 16 vCPUs (AMD EPYC, Intel Xeon).", "melt and quench of the film with PET-MAD, 16 runs (113 atoms): 694 to 1,954 s each on 4 vCPUs (AMD EPYC, Intel Xeon).", "relaxation of the sheet on the film with PET-MAD and D3, 16 runs (149 atoms): 241 to 1,990 s each on 4 vCPUs (AMD EPYC, Intel Xeon).", "r²SCAN+rVV10 relaxation of the stack in our DFT code, 16 runs (149 atoms): 72 to 165 s each on 16 vCPUs (AMD EPYC)."]}